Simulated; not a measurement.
{"about": "The threshold displacement energy is the least kinetic energy that one atom of a crystal has to be given for a defect to be left behind. It decides which ions and electrons damage the crystal in plasma etching, ion implantation and electron microscopy, and it depends strongly on the direction of the kick.", "case": "As, bonded to 4 Ga, in GaAs (zinc blende structure), kicked in one direction (random direction 3, along [0.32 −0.48 1], 26° from pointing at a bonded neighbour)", "series": ["Displacing As, bonded to 4 Ga, in GaAs (zinc blende structure), as the kick's direction (indexed in cubic axes) changes", "Displacing an atom X, bonded to 4 A, in crystals AX of the zinc blende structure, with the kick's direction fixed (random direction 3, along [0.32 −0.48 1], 26° from pointing at a bonded neighbour), as the crystal changes"], "method": "Born–Oppenheimer molecular dynamics in r²SCAN, in VASP (plane waves to 300 eV, the PAW files Ga, As, one mean-value k-point, no spin, and Gaussian smearing of 0.1 eV), in a cell of 144 atoms at the lattice constants of r²SCAN. One atom of the relaxed crystal is given the kick, and our own velocity Verlet integrator moves the atoms on VASP's forces. Friction on the half of the atoms that lie farthest from the kick stands in for the rest of the crystal. A trajectory ends once every atom is back on a site of its own element, though not necessarily its first one, or once the damage has stopped changing. What is left is then relaxed, and counts as damage if an atom is still out of place and the cell lies over 0.5 eV above the perfect one. The kick is raised in strides of 20%, or more while no atom gets far, and the first stride that leaves damage is halved. Where an atom first went over 1.8 bonds and came back, at under two thirds of the threshold, the kicks 9.5% on either side are tried too.", "limits": "The nuclei are classical and start at rest, with no thermal or zero-point motion, which would blur the threshold. The electrons stay in their lowest state without spin, so excited states and doping play no part. The cell as a whole is neutral, though a vacancy and an interstitial in it can take opposite charges. Damage counts as lasting if it's still there at the end, however small the barrier to its healing, so much of it may not survive at room temperature. A stronger kick doesn't always leave more damage, and a narrow window of damage can be missed between the kicks that were tried, or below them.", "tests_of_the_method": "The cell's size, the friction and the rules for ending a trajectory were tested without DFT, on 180 thresholds in eight classical models of Si, diamond, SiC, GaN, CdTe, quartz and MgO, against longer runs in cells of about 4,000 atoms with no friction, and with the damage relaxed in both. Of the thresholds for any damage, 60% were the same and 86% within 20%, but 8% differed by over a factor of 1.5, and those for a vacancy and an interstitial did about as well. In the same models a search in steps of 9.5% found a lower window of damage in a tenth of the cases, a median 30% lower. The PAW files' errors at short range are from two free atoms' energy in r²SCAN, in VASP at 400 eV, less that with all electrons, in PySCF. Of 24 relaxed vacancy–interstitial pairs that were drawn at random (in Al2O3, AlN, GaAs, Ge, MgO, Si3N4, SiC, SiGe, SiO2), and run for 0.5 ps at about 250 K, 24 lasted. ", "lab_check": "In tetrahedral semiconductors this method passed its check against measurements. It sets r²SCAN's least threshold for a vacancy and an interstitial, over 10 to 16 directions, against one study's least threshold for each atom, as measured by irradiation with electrons: Si in Si, 10.4 against 12.9 eV (−19%, Loferski and Rappaport, Phys. Rev. 111, 432 (1958)); Ge in Ge, 9.52 against 14.5 eV (−34%, Loferski and Rappaport, Phys. Rev. 111, 432 (1958)); C in diamond, 31.1 against 35 eV (−11%, Phys. Rev. B 14, 3690 (1976)); C in SiC (3C), 18 against 21 eV (−14%, Limoge, C. R. Physique 9, 370 (2008)); As in GaAs, 10.4 against 10 eV (+4%, Barry et al., IEEE Trans. Nucl. Sci. 37, 1726 (1990)); P in InP, 10.4 against 8 eV (+30%, Massarani and Bourgoin, Phys. Rev. B 34, 2470 (1986)); Ga in GaN, 23.7 against 19 eV (+25%, IEEE Trans. Nucl. Sci. (2002)). The median error is 19%, against a pass mark of 25%. Of the 13 pairs whose measured values differ by a factor of 1.5 or more, 11 are in the right order, against a mark of 80%, and the error in their log ratios is 32% of those ratios' size, against a mark of 50%. Our rule for an empty site was changed after InP's first results had been seen. That is 7 of the 14 atoms that were planned, and the rest were left out for their cost and their little use in chips. Indium in InP wasn't among them, as its two measurements disagree (3 to 4 eV, and 6.7), but our 10.4 eV is at least 55% over both, and with 6.7 the pairs' order would just miss its mark. Our damage may be among any element and has to last only a picosecond or less, whereas a measurement is put down to one element, and sees only defects that last far longer.", "crystal_in_r²SCAN": {"name": "GaAs (zinc blende structure)", "axes_in_which_directions_are_indexed_Å": {"a": [5.67, 0.0, 0.0], "b": [0.0, 5.67, 0.0], "c": [0.0, 0.0, 5.67]}, "volume_per_atom_Å³": 22.78, "masses_Da": {"Ga": 69.72, "As": 74.92}, "shortest_distance_between_the_supercell's_images_Å": 16.5, "the_struck_atom's_bonds_Å": {"Ga": [2.46, 2.46, 2.46, 2.46]}, "the_struck_atom's_Bader_charge": -0.66, "mean_Bader_charges": {"Ga": 0.66, "As": -0.66}}, "direction": {"name": "random direction 3, along [0.32 −0.48 1], 26° from pointing at a bonded neighbour", "unit_vector": [0.275, -0.418, 0.866], "atoms_near_its_line": [{"element": "Ga", "ahead_Å": 0.25, "aside_Å": 2.44}, {"element": "Ga", "ahead_Å": 2.21, "aside_Å": 1.07}, {"element": "As", "ahead_Å": 3.23, "aside_Å": 2.37}, {"element": "As", "ahead_Å": 3.64, "aside_Å": 1.68}]}, "threshold_displacement_energy_in_r²SCAN": {"for_any_lasting_damage": {"eV": 16.4, "between_eV": [15.7, 17.2]}, "for_a_vacancy_and_an_interstitial": {"eV": 16.4, "between_eV": [15.7, 17.2]}, "about": "Each is the middle of the two kicks that it lies between. The second needs an empty site: one that is left over when as many sites as possible are each given an atom of their own, within 0.8 of their shortest bond, or 0.65 for an atom of another element that has a nearer site. The second is usually sought up to three times the first, or 153 eV. The first also counts switched bonds and swapped atoms, if they cost over 0.5 eV. Either counts damage among any of the crystal's elements, and not only the struck one."}, "kicks_tried_in_r²SCAN": [{"kick_eV": 6.91, "outcome": "no damage: the crystal healed", "farthest_move_of_the_struck_atom_Å": 1.09, "most_kinetic_energy_of_another_atom_eV": 2.8, "fs": 279, "steps": 52, "drift_in_energy_as_percent_of_the_kick": -0.2}, {"kick_eV": 8.29, "outcome": "no damage: the crystal healed", "farthest_move_of_the_struck_atom_Å": 1.25, "most_kinetic_energy_of_another_atom_eV": 3.4, "fs": 305, "steps": 58, "drift_in_energy_as_percent_of_the_kick": -0.1}, {"kick_eV": 9.95, "outcome": "no damage: the crystal healed", "farthest_move_of_the_struck_atom_Å": 1.47, "most_kinetic_energy_of_another_atom_eV": 4.1, "fs": 339, "steps": 65, "drift_in_energy_as_percent_of_the_kick": -0.1}, {"kick_eV": 11.9, "outcome": "no damage: the crystal healed", "farthest_move_of_the_struck_atom_Å": 1.8, "most_kinetic_energy_of_another_atom_eV": 4.8, "fs": 407, "steps": 81, "drift_in_energy_as_percent_of_the_kick": -0.2}, {"kick_eV": 14.3, "outcome": "no damage: the crystal healed", "farthest_move_of_the_struck_atom_Å": 2.35, "most_kinetic_energy_of_another_atom_eV": 5.8, "fs": 573, "steps": 115, "drift_in_energy_as_percent_of_the_kick": -0.3}, {"kick_eV": 15.7, "outcome": "no damage: the crystal healed", "farthest_move_of_the_struck_atom_Å": 2.6, "most_kinetic_energy_of_another_atom_eV": 6.3, "fs": 446, "steps": 94, "drift_in_energy_as_percent_of_the_kick": -0.2}, {"kick_eV": 17.2, "outcome": "damage (empty sites: 1 Ga; atoms between sites or sharing one: 1 Ga)", "farthest_move_of_the_struck_atom_Å": 2.81, "most_kinetic_energy_of_another_atom_eV": 6.9, "stored_energy_eV": 5.3, "fs": 1147, "steps": 178, "drift_in_energy_as_percent_of_the_kick": 0.4}], "course_of_the_weakest_damaging_kick_in_r²SCAN": {"kick_eV": 17.2, "columns": ["fs", "the struck atom's distance from its site, Å", "its kinetic energy, eV", "the cell's potential energy, eV"], "rows": [[6.42, 0.42, 15.92, 1.26], [8.17, 0.53, 15.02, 2.12], [11.87, 0.75, 12.31, 4.59], [18.4, 1.07, 7.05, 7.53], [26.78, 1.35, 5.16, 5.35], [39.86, 1.71, 3.93, 6.53], [59.69, 2.18, 2.35, 8.74], [90.6, 2.72, 0.39, 12.41], [137.38, 2.73, 0.07, 13.44], [204.88, 2.47, 0.04, 14.18], [302.38, 2.28, 0.1, 13.05], [452.38, 2.18, 0.47, 10.64], [677.38, 1.72, 0.19, 10.55], [1012.48, 0.64, 0.41, 8.54]], "highest_potential_energy": {"eV": 14.29, "as_percent_of_the_kick": 83, "fs": 197.4, "the_struck_atom's_distance_from_its_site_Å": 2.49}, "most_kinetic_energy_of_another_atom": {"element": "Ga", "eV": 6.88, "fs": 32.0}, "closest_approaches_Å": {"As–As": 2.26, "As–Ga": 1.75, "Ga–Ga": 2.36}, "error_of_the_PAW_files_for_two_free_atoms_that_close_as_percent_of_the_kick": {"As–Ga": 0.5}}, "what_it_leaves_in_r²SCAN": {"kick_eV": 17.2, "the_struck_atom_ends": "on its own site, 0.2 Å from its start", "empty_sites": [{"element": "Ga", "from_the_struck_atom's_site_Å": 2.46}], "atoms_out_of_place": 1, "those_atoms": [{"atom": "another Ga (number 56)", "moved_Å": 4.76, "nearest_site": "As", "from_that_site_Å": 2.4, "from_the_nearest_empty_site_or_its_periodic_image_Å": 4.76, "neighbours_Å": [["As", 2.47], ["As", 2.47], ["As", 2.47], ["As", 2.54], ["Ga", 3.0], ["Ga", 3.01], ["Ga", 3.01], ["Ga", 3.02]]}], "atoms_that_took_a_like_atom's_site": 0, "stored_energy_eV": 5.3, "stored_as_percent_of_the_kick": 31}, "energies_by_method": {"about": "Single points in VASP, without spin, on the r²SCAN structures from the kick of 17.2 eV, each less the perfect cell's energy in the same method. They show how far the methods agree on the energies behind the threshold, and aren't thresholds themselves.", "potential_energy_of_its_highest_frame": {"r²SCAN": {"eV": 14.29}, "PBEsol": {"eV": 12.36, "percent_over_r²SCAN": -13.5}, "RPBE": {"eV": 12.69, "percent_over_r²SCAN": -11.2}, "HSE06": {"eV": 14.61, "percent_over_r²SCAN": 2.2}, "with_other_settings": {"r²SCAN on four k-points": {"eV": 14.23, "percent_over_r²SCAN": -0.4}, "r²SCAN at 500 eV, with the PAW files Ga_d_GW, As_GW": {"eV": 14.24, "percent_over_r²SCAN": -0.3}}, "the_methods_agree_on_its_sign": true}, "energy_stored_in_the_relaxed_damage": {"r²SCAN": {"eV": 5.3}, "PBEsol": {"eV": 4.46, "percent_over_r²SCAN": -15.8}, "RPBE": {"eV": 4.44, "percent_over_r²SCAN": -16.1}, "HSE06": {"eV": 5.51, "percent_over_r²SCAN": 3.9}, "with_other_settings": {"r²SCAN on four k-points": {"eV": 5.32, "percent_over_r²SCAN": 0.4}, "r²SCAN at 500 eV, with the PAW files Ga_d_GW, As_GW": {"eV": 5.31, "percent_over_r²SCAN": 0.2}}, "the_methods_agree_on_its_sign": true}, "spin": "In r²SCAN, a start from parallel moments on the atoms around the damage finds no lower state with spin."}, "projectiles_from_r²SCAN's_threshold_for_any_damage": {"about": "The least energy with which each could hand a free atom of this element 16.4 eV, in one head-on collision. These aren't a real ion's thresholds: it loses energy on its way in and pushes on several atoms at once, but in a compound can hand on more by way of another element's atom.", "ions_eV": {"H": 313.0, "He": 85.2, "B": 37.2, "F": 25.4, "Ar": 18.1, "As": 16.4, "Xe": 17.7}, "electron_keV": 402.0}, "structures": {"about": "Lengths are in Å, positions are Cartesian, and atoms are counted from 0.", "primitive_cell": {"symbols": ["Ga", "As"], "cell": [[0.0, 2.8349, 2.8349], [2.8349, 0.0, 2.8349], [2.8349, 2.8349, 0.0]], "positions": [[0.0, 0.0, 0.0], [1.4174, 1.4174, 1.4174]]}, "struck_atom_of_the_primitive_cell": 1, "supercell_in_primitive_vectors": [[-5, 2, 2], [-2, 5, -1], [2, 1, -5]], "struck_atom_of_the_supercell": {"number": 1, "starts_at": [15.592, -9.922, -1.417]}, "supercell_after_the_kick_of_17.2_eV": {"symbols": ["Ga", "As", "Ga", "As", "Ga", "As", "Ga", "As", "Ga", "As", "Ga", "As", "Ga", "As", "Ga", "As", "Ga", "As", "Ga", "As", "Ga", "As", "Ga", "As", "Ga", "As", "Ga", "As", "Ga", "As", "Ga", "As", "Ga", "As", "Ga", "As", "Ga", "As", "Ga", "As", "Ga", "As", "Ga", "As", "Ga", "As", "Ga", "As", "Ga", "As", "Ga", "As", "Ga", "As", "Ga", "As", "Ga", "As", "Ga", "As", "Ga", "As", "Ga", "As", "Ga", "As", "Ga", "As", "Ga", "As", "Ga", "As", "Ga", "As", "Ga", "As", "Ga", "As", "Ga", "As", "Ga", "As", "Ga", "As", "Ga", "As", "Ga", "As", "Ga", "As", "Ga", "As", "Ga", "As", "Ga", "As", "Ga", "As", "Ga", "As", "Ga", "As", "Ga", "As", "Ga", "As", "Ga", "As", "Ga", "As", "Ga", "As", "Ga", "As", "Ga", "As", "Ga", "As", "Ga", "As", "Ga", "As", "Ga", "As", "Ga", "As", "Ga", "As", "Ga", "As", "Ga", "As", "Ga", "As", "Ga", "As", "Ga", "As", "Ga", "As", "Ga", "As", "Ga", "As"], "cell": [[11.3395, -8.5046, -8.5046], [11.3395, -8.5046, 8.5046], [-11.3395, -8.5046, 8.5046]], "positions": [[14.24, -11.26, -2.76], [15.73, -10.06, -1.28], [14.22, -14.09, 0.09], [15.75, -12.56, 1.22], [14.14, -17.0, 2.83], [15.56, -15.61, 4.27], [16.75, -14.11, 2.77], [18.38, -12.7, 4.27], [14.17, -19.84, 5.65], [15.58, -18.43, 7.09], [8.47, -8.61, -5.72], [9.89, -7.05, -4.29], [8.51, -11.36, -2.84], [9.91, -9.92, -1.41], [11.42, -8.57, -2.77], [12.77, -7.07, -1.41], [8.51, -14.17, 0.01], [9.93, -12.75, 1.41], [11.37, -11.34, 0.0], [12.79, -9.92, 1.41], [8.48, -17.02, 2.86], [9.91, -15.59, 4.25], [11.33, -14.18, 2.84], [12.76, -12.75, 4.23], [14.23, -11.43, 2.75], [15.57, -9.9, 4.18], [8.42, -19.93, 5.72], [9.85, -18.4, 7.06], [11.31, -17.01, 5.67], [12.74, -15.59, 7.09], [14.14, -14.17, 5.66], [15.57, -12.77, 7.09], [8.44, -22.62, 8.25], [9.94, -21.22, 9.88], [5.66, -8.51, -2.83], [7.06, -7.1, -1.4], [2.85, -14.16, -0.01], [4.26, -12.75, 1.41], [5.67, -11.34, 0.0], [7.08, -9.92, 1.42], [8.51, -8.5, 0.02], [9.93, -7.09, 1.42], [2.85, -17.0, 2.84], [4.27, -15.6, 4.26], [5.67, -14.18, 2.84], [7.09, -12.76, 4.25], [8.51, -11.35, 2.83], [9.93, -9.93, 4.24], [11.36, -8.53, 2.81], [12.76, -7.09, 4.23], [5.6, -17.08, 5.74], [7.08, -15.62, 7.09], [8.48, -14.2, 5.69], [9.92, -12.76, 7.08], [11.34, -11.35, 5.66], [12.76, -9.93, 7.07], [8.42, -22.59, 11.26], [6.9, -18.59, 9.73], [8.42, -17.06, 8.59], [9.9, -15.59, 9.91], [0.07, -11.21, -0.13], [1.42, -9.9, 1.43], [2.84, -8.48, -0.01], [4.25, -7.08, 1.42], [5.67, -5.65, 0.02], [7.08, -4.25, 1.43], [0.11, -14.13, 2.79], [1.44, -12.73, 4.27], [2.85, -11.32, 2.83], [4.25, -9.91, 4.25], [5.68, -8.49, 2.84], [7.07, -7.07, 4.25], [2.85, -14.18, 5.66], [4.26, -12.76, 7.09], [5.66, -11.35, 5.65], [7.1, -9.92, 7.07], [8.5, -8.5, 5.63], [9.94, -7.11, 7.05], [2.91, -17.09, 8.43], [4.25, -15.62, 9.91], [5.67, -14.21, 8.49], [7.08, -12.77, 9.91], [8.49, -11.36, 8.5], [9.94, -9.95, 9.89], [5.76, -17.06, 11.25], [7.07, -15.59, 12.74], [-0.01, -5.67, 0.01], [1.42, -4.25, 1.42], [2.83, -2.82, 0.01], [4.26, -1.42, 1.42], [-2.9, -11.08, 2.77], [-1.39, -9.88, 4.28], [0.0, -8.46, 2.83], [1.42, -7.07, 4.25], [2.85, -5.64, 2.86], [4.26, -4.23, 4.28], [-2.88, -14.13, 5.78], [-1.4, -12.73, 7.11], [0.01, -11.32, 5.68], [1.42, -9.91, 7.09], [2.84, -8.48, 5.67], [4.23, -7.02, 7.06], [5.76, -5.58, 5.72], [6.9, -4.06, 7.25], [0.01, -14.18, 8.52], [1.42, -12.76, 9.93], [2.83, -11.35, 8.49], [4.24, -9.92, 9.93], [5.54, -8.57, 8.37], [7.04, -7.1, 9.87], [2.85, -14.2, 11.31], [4.25, -12.77, 12.75], [5.67, -11.36, 11.33], [7.06, -9.95, 12.77], [2.84, -17.01, 14.15], [4.25, -15.59, 15.58], [0.01, -0.01, -0.02], [1.44, 1.4, 1.39], [-2.83, -5.67, 2.84], [-1.41, -4.26, 4.25], [0.0, -2.84, 2.84], [1.43, -1.42, 4.24], [-5.8, -11.21, 5.74], [-4.24, -9.9, 7.09], [-2.84, -8.46, 5.67], [-1.41, -7.07, 7.09], [0.02, -5.65, 5.69], [1.45, -4.24, 7.09], [-2.85, -11.33, 8.53], [-1.42, -9.91, 9.93], [0.0, -8.49, 8.51], [1.41, -7.07, 9.91], [-2.83, -14.18, 11.34], [-1.43, -12.75, 12.75], [-0.01, -11.34, 11.34], [1.4, -9.92, 12.76], [0.0, -14.17, 14.13], [1.42, -12.77, 15.57], [-5.66, -5.67, 5.66], [-4.25, -4.26, 7.09], [-5.68, -8.49, 8.51], [-4.25, -7.08, 9.93], [-5.67, -11.33, 11.37], [-4.26, -9.92, 12.79]]}}, "run_times": ["r²SCAN relaxation of the crystal's own cell in VASP (2 atoms): 49 s on 16 vCPUs (AMD EPYC).", "r²SCAN relaxation in VASP (144 atoms): 254 s on 32 vCPUs (Intel Xeon).", "a leg of a r²SCAN trajectory in VASP, 10 runs (144 atoms): 566 to 3,682 s each on 32 vCPUs (AMD EPYC, Intel Xeon).", "r²SCAN relaxation after a trajectory, in VASP (144 atoms): 354 s on 32 vCPUs (AMD EPYC).", "single points in VASP (r²SCAN, PBEsol, RPBE), 3 runs (144 atoms): 144 to 275 s each on 32 vCPUs (AMD EPYC, Intel Xeon).", "single point in VASP (r²SCAN), 7 runs (144 atoms): 261 to 697 s each on 32 vCPUs (AMD EPYC, Intel Xeon).", "single points in VASP (r²SCAN, HSE06), 3 runs (144 atoms): 1,172 to 1,364 s each on 32 vCPUs (AMD EPYC, Intel Xeon).", "r²SCAN single point in VASP, with Bader's charges by critic2 (144 atoms): 173 s on 32 vCPUs (AMD EPYC)."]}